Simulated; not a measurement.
{"formula": "CaZn3F8", "space_group": "Cm", "property": "effective masses", "method": {"name": "r²SCAN without spin–orbit coupling or phonons, as the bare bands' conductivity masses, averaged over each edge's carriers at 300 K", "program": "The DFT code and BoltzTraP2 26.3.1", "known_error": "In our tests against HSE06 with spin–orbit coupling, r²SCAN's mean masses were 8% off for the electrons of 12 semiconductors and 13% off for the holes of nine, which were mostly too light."}, "notes": ["A carrier's mass is the harmonic mean over directions.", "The distance to the next band is the least at one k-point, among the states within 0.1 eV of the edge.", "Values are capped at 50 mₑ. A heavier mass is only rough, and the interpolation's noise can make it far too light.", "Coordinates of k are in the reciprocal axes of the conventional cell.", "The remaining notes are on the crystal's structure and ground state.", "The gap of a halide in r²SCAN is typically 25 to 35% too narrow, by our tests."], "values": {"electron_mass_mₑ": 0.53, "electron_masses_by_direction_mₑ": {"at 13° from a": 0.55, "across that direction": 0.52}, "electron_density_of_states_mass_mₑ": 0.52, "effective_density_of_conduction_states_at_300_K_per_cm3": 9.5e+18, "conduction_bottom_at": "Γ", "distance_to_the_next_conduction_band_eV": 2.79, "hole_mass_mₑ": 3.0, "hole_masses_by_direction_mₑ": {"along c": 1.5, "along b": 2.9, "normal to the bc plane": "over 50"}, "hole_density_of_states_mass_mₑ": 6.9, "effective_density_of_valence_states_at_300_K_per_cm3": 4.5e+20, "valence_top_at": "zone-boundary point k = (0.5, 0.5, −0.5)", "distance_to_the_next_valence_band_eV": 0.04}, "structure": {"cell": {"a": 12.441, "b": 3.9, "c": 6.498, "beta": 95.26}, "sites": [["Ca", "2a", 0, 0, 0], ["Zn", "2a", 0.1715, 0, 0.5673], ["Zn", "2a", 0.282, 0, 0.1366], ["Zn", "2a", 0.4728, 0, 0.5203], ["F", "2a", 0.1365, 0, 0.2487], ["F", "2a", 0.1794, 0, 0.8729], ["F", "2a", 0.3141, 0, 0.462], ["F", "2a", 0.4589, 0, 0.2098], ["F", "2a", 0.4603, 0, 0.8263], ["F", "2a", 0.6403, 0, 0.5563], ["F", "2a", 0.819, 0, 0.0864], ["F", "2a", 0.9989, 0, 0.5697]], "relaxed_in": "r²SCAN", "starting_structure": "a calculated one from the Alexandria database"}, "ground_state": {"method": "r²SCAN", "program": "dft", "energy_above_hull_meV_per_atom": 58, "magnetic_order": "none"}, "notes_on_the_results": {"notes": ["Holes, whose edge lies at the zone-boundary point k = (0.5, 0.5, −0.5): 1.54 mₑ along c, 2.88 along b and 210 normal to the bc plane, with a harmonic mean of 2.99. Their density-of-states mass, with all bands and valleys, is 6.89 mₑ. At the edge's own wavevector, the next band lies 0.05 eV lower. Among the states within 0.1 eV of the edge, that vertical distance falls to about 0.04 eV."]}, "run_times": {"this_property": ["r²SCAN single point with band energies, 5 runs (12 atoms, 60 k-points): from 12 s (bands at 112 k-points) to 17 s (bands at 320 k-points) on 16 vCPUs (AMD EPYC), summing to 74 s.", "r²SCAN single point with band energies (12 atoms, 60 k-points, bands at 1 k-point): 9 s on 4 vCPUs (AMD EPYC).", "BoltzTraP2, band interpolation and Boltzmann transport (12 atoms, 4 bands, 636 irreducible k-points): 8 s on 4 vCPUs (AMD EPYC).", "Together these used 21 vCPU-minutes."]}}